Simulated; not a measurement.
{"formula": "SrZrCu4Al2", "space_group": "P-6m2", "property": "optical response and colour of a metal", "method": {"name": "r²SCAN", "program": "dft", "known_error": "In our tests on 21 metals, its reflectance near 633 nm missed the measured one by 4 percentage points in the median, but by 19 to 28 in copper, TiN and AuAl₂, and in an earlier test by 38 in VN."}, "notes": ["The spectrum is that of independent particles, without local fields or spin–orbit coupling. The free electrons' damping isn't calculated, but taken as 0.1 eV. The transitions between bands are smeared by 0.1 eV, and their lifetimes, which would smooth peaks and dips, are left out.", "A reflectance is a flat surface's at normal incidence, and the colour is that of its mirror reflection in daylight. They and ε are means over polarisations. The film is free-standing and has that mean ε, and the sunlight is AM1.5G. The sphere is far smaller than the wavelength, and a value for a range is a mean over photon energy.", "r²SCAN puts the filled d bands of Cu too high, so any transitions from them begin too low, in a true metal by some tenths of an eV. These are the figures of the magnetic order that is given, and can change much with that order. The plasma energy and colour can be far off if the moments are false.", "The lowest plasmon is taken as the first energy at which ε₁ rises through zero with an ε₂ under 2, or under 5 if that zero is sharp. The strongest peak of energy loss can lie far higher. Over 8 eV ε₁ often grazes zero, so the plasmon can be many eV wide, and another zero could have counted. Its energy hasn't been tested against measurement.", "The remaining notes are on the crystal's structure and ground state.", "r²SCAN can give a metal moments that are too large, or that the real one lacks, and can choose the wrong order."], "caution": "The crystal's structure or ground state is in some doubt; see the notes after the results.", "values": {"unscreened_plasma_energy_of_free_electrons_eV": 3.6, "least_unscreened_plasma_energy_over_polarisations_eV": 1.83, "polarisation_of_plasmon_and_onset": "across c", "lowest_plasmon_eV": 13.33, "interband_onset_eV": null, "reflectance_percent": {"450 nm": 52, "550 nm": 52, "633 nm": 49, "650 nm": 50}, "permittivity_at_633_nm": {"ε1": 1.7, "ε2": 17}, "interband_ε2": {"0.5 eV": 19, "0.75 eV": 32, "1 eV": 33, "1.25 eV": 23, "1.5 eV": 18, "2 eV": 17, "3 eV": 11, "5 eV": 7.6}, "colour_CIELAB": {"L*": 77, "a*": -1, "b*": 0, "C*": 1}, "sunlight_absorbed_by_an_opaque_piece_percent": 46, "daylight_through_a_10_nm_film_percent": 26, "width_of_hyperbolic_range_eV": 0.12, "absorption_of_a_small_sphere_in_water_um2_per_um3": {"400 to 700 nm": 18, "700 to 1350 nm": 7.1}, "mean_interband_ε2_from_800_to_2500_nm": 26}, "structure": {"cell": {"a": 4.274, "c": 9.028}, "sites": [["Sr", "1a", 0, 0, 0], ["Zr", "1d", "1/3", "2/3", 0.5], ["Cu", "2g", 0, 0, 0.348], ["Cu", "2h", "1/3", "2/3", 0.2159], ["Al", "2i", "2/3", "1/3", 0.3055]], "relaxed_in": "r²SCAN", "starting_structure": "a calculated one from the Open Quantum Materials Database"}, "ground_state": {"method": "r²SCAN", "program": "dft", "energy_above_hull_meV_per_atom": 79, "magnetic_order": "ferromagnetic", "kind_of_order_is_decided_in_this_method": false}, "notes_on_the_results": {"notes": ["The free electrons' plasma energy is 3.60 eV (4.2 across c and 1.8 along c). The plasmon is given for light polarised across c, where the crystal conducts best. That polarisation's ε₁ first rises through zero at 1.43 eV, but with an ε₂ of 12 that is too damped to count as a plasmon. The lowest zero that is sharp, or has little loss, is the plasmon at 13.33 eV.", "Up to 8 eV, the mean ε₂ of the transitions between bands has a local peak of 34 at 0.9 eV. For light polarised across c, the ε₂ of the transitions between bands is already over 1 at 0.3 eV, the lowest energy that is looked at, so no onset is given. A clear window, in which it stays under 1 just above the plasmon, is looked for only where the plasmon lies under 5 eV.", "At 633 nm, by axis, ε is 3.7 + 15i across c and −2.2 + 23i along c. Depending on the polarisation, it reflects 45% across c and 58% along c, a contrast of 13 points.", "The absorption of a small sphere of it in water has no strong, clear peak between 0.5 and 5 eV, but rises to 69 μm² per μm³ by 5 eV. The sphere's plasmon needs ε₁ near −3.5 and a small ε₂.", "From 0.43 eV to 0.55 eV the crystal is hyperbolic: ε₁ is negative for one polarisation and positive for another, and in both larger in size than ε₂. The loss matters least at 0.47 eV, where ε is −61 + 39i across c and 26 + 16i along c. Its lower end is set by the positive ε₁, and just beyond it ε is 20 + 20i along c. Its upper end is set by the negative ε₁, and just beyond it ε is −33 + 34i across c.", "The remaining notes are on the crystal's structure and ground state.", "The magnetic order is undecided, since no order with opposed spins was tried."]}, "run_times": {"this_property": ["r²SCAN single point with independent-particle optics (8 atoms, 864 k-points, 106 bands, k·p interpolation between the k-points, spin-polarised): 2.5 min on 4 vCPUs (AMD EPYC)."]}}